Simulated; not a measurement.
{"formula": "V5Si3", "space_group": "I4/mcm", "property": "relaxed structure and ground state", "method": {"name": "PBEsol", "program": "VASP 6.6.1", "in_general": "The crystal is relaxed with density functional theory in VASP, a plane-wave PAW code, using PBEsol, a GGA functional, with spin. DFT starts from a learned potential's guess (PET-MAD or PET-OMat) where that lies near the starting structure, and from the starting structure too where the guess goes far. A few collinear magnetic orders are tried wherever a moment survives, and the relaxation keeps the starting symmetry unless such an order lowers it. All this is at 0 K, for perfectly ordered crystals, without zero-point energy, spin–orbit coupling, a Hubbard U or long-range dispersion forces. VASP gives the energies, forces and stresses, and our own optimiser moves the atoms and the cell, with the stress corrected for the finite cutoff."}, "structure": {"cell": {"a": 9.312, "c": 4.679}, "sites": [["V", "4b", 0, 0.5, 0.25], ["V", "16k", 0.0747, 0.2249, 0], ["Si", "4a", 0, 0, 0.25], ["Si", "8h", 0.166, 0.666, 0]], "relaxed_in": "PBEsol", "starting_structure": "a measured one from the Crystallography Open Database", "before_relaxation": {"space_group": "I4/mcm", "cell": {"a": 9.429, "c": 4.756}, "sites": [["V", "4b", 0, 0.5, 0.25], ["V", "16k", 0.074, 0.223, 0], ["Si", "4a", 0, 0, 0.25], ["Si", "8h", 0.17, 0.67, 0]]}}, "values": {"volume_Å3_per_atom": 12.68, "density_g_per_cm3": 5.55, "formation_energy_eV_per_atom": -0.642, "band_gap_eV": 0.0, "magnetic_order": "none"}, "measured": ["Measured at an unlisted temperature: a = 9.429 Å and c = 4.756 Å (Acta Chemica Scandinavica 9, 1107, 1955; COD 1539602). The relaxed volume is 4.0% smaller. In the measured cell, the relaxed fractional coordinates put every atom within 0.06 Å of its measured place."], "notes_on_the_results": {"notes": ["Relaxed V₅Si₃: space group I4/mcm, 16 atoms in the primitive cell, 12.68 Å³ per atom, 5.55 g/cm³", "Neighbours: V1 has 10 V (2 at 2.34 and 8 at 2.90 Å) and 4 Si at 2.48 Å. V2 has 6 Si at 2.46 to 2.69 Å and 9 V at 2.64 to 3.12 Å. Si1 has 2 Si at 2.34 Å and 8 V at 2.50 Å. Si2 has 10 V (2 at 2.46, 4 at 2.48 and 4 at 2.69 Å).", "Formation energy: −0.642 eV per atom, from bcc V (space group Im-3m) and Si (space group Fd-3m).", "Magnetism: no moments. No lower state came from starting with parallel or opposed spins.", "Band gap (PBEsol): none, so it is a metal. The density of states at the Fermi level, averaged over about 0.1 eV, is 0.63 per eV per atom."]}, "run_times": {"this_calculation": ["VASP, PBEsol single point, 9 runs: from 30 s (16 atoms, 24 k-points, spin-polarised, light settings) to 8.1 min (32 atoms, 80 k-points, spin-polarised, light settings) on 32 vCPUs, summing to 22 min.", "The learned potential PET-OMat, finite-difference Hessian to precondition DFT's relaxation (16 atoms): 9 s on 4 vCPUs (Intel Xeon).", "VASP, PBEsol relaxation (16 atoms, 160 k-points, 3 steps): 3.5 min on 32 vCPUs (AMD EPYC).", "VASP, PBEsol single point with band energies (16 atoms, 320 k-points, bands at 82 k-points): 4.6 min on 32 vCPUs (AMD EPYC).", "Together these used 16 vCPU-hours."]}}